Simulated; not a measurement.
{"step": "Al(CH3)Cl2* → AlCl2* + CH3*", "face": "RuAl(110)", "about": "Part of a network of reactions for the thermal atomic layer deposition of RuAl on itself. The slab was cut from the crystal at rev-vdW-DF2's lattice (a = 2.993 Å), and is 6.3 Å thick, with its lowest 50% of atoms held and Al and Ru outermost. In rev-vdW-DF2 its surface energy is 42% above that of the lowest face that was tried, (100), at chemical potentials midway between those of the film's equilibria with its two neighbouring solids. In rev-vdW-DF2's tests of this slab with Cl, CO and an adatom, a finer k-mesh than the energies' moved an energy of adsorption by up to 0.007 eV (0.4%), a wider cell (where the site was the same) by 0.01 eV (0.6%), and more held layers by 0.05 eV (2.7%), where the percentages are of those energies' mean size. The clean slab has no moment in rev-vdW-DF2, but r²SCAN+rVV10 has a magnetic state that is 1 meV an atom lower, which isn't used.", "method": "Plane-wave PAW DFT in our DFT code. rev-vdW-DF2 made the structures and vibrations, from starts that learned potentials proposed, and r²SCAN+rVV10, optB88-vdW and RPBE are single points on those structures. optB88-vdW is close kin to rev-vdW-DF2, so their agreement shows little, and RPBE has no dispersion, so it binds large fragments too weakly. A star marks what is adsorbed. Each fragment is alone in its cell on a clean face, where a film that grows is crowded and rough. Energies are electronic, with no zero-point energy unless they say so. The slab is Al32Ru32, with its lowest 32 atoms held, in a cell of 1.01 nm² by 25 Å, with a dipole correction. Its k-mesh is 2×2 shifted for structures and 3×3 for energies, which are extrapolated from a Gaussian smearing of 0.2 eV. Each energy had a search for lower electronic states. rev-vdW-DF2's also tested for a magnet, and the other methods have spin only where it found one. Wavenumbers are with the slab held still, so by the reduced mass the stretch of a bond to one of its atoms is too low, by up to about half where that atom is much the lighter. Reactants and products are each at their lowest found, and apart, from runs that aren't among those timed here. Free molecules and solids were relaxed in rev-vdW-DF2 too, in cells and meshes of their own, and each method has one cutoff for them and the slab. Atoms count as bonded within 1.22 times the sum of their covalent radii plus 0.1 Å, and hollows of different stacking aren't told apart.", "search": "The learned potential PET-MAD began 18 scans and 40 guesses with the bonds half made, and refined the lowest, which it also tried at 24 other places. Another learned potential climbed from 32 copies of the lowest tops. DFT tried 2 of the lowest paths, and a lower one may exist. Moves between sites and conformers are taken to be faster than the step. One calculator jumped between all these structures, which is the likely cause of any warning on its trajectory's energy.", "known_errors": ["Against 15 barriers of small molecules on Ru, Rh, Ir and NiAl, derived from measurements (three are those of functionals that match molecular beams, one of them RPBE), the mean absolute error was 0.41 eV (46% of the mean size) in rev-vdW-DF2, 0.50 (55%) in r²SCAN+rVV10, 0.35 (39%) in optB88-vdW and 0.16 (18%) in RPBE. On average rev-vdW-DF2 put the 7 from the gas 0.56 eV (77%) too low, the 5 splittings on the surface 0.29 eV (31%) too low and the 3 recombinations 0.28 eV (22%) too high. In rev-vdW-DF2, 29 differences between them of over 0.2 eV (0.87 on average) were 58% off, and 86% had the right sign. So rev-vdW-DF2 missed our pass mark (0.2 eV and 25%, with differences under 50% off and 85% right in sign). RPBE met it. Trends between faces are barely tested. No measured case had a halogen, a precursor or a large ligand, or was on Mo or a silicide.", "In all 26 whole reactions that were checked against tabulated enthalpies (of metal halides, carbonyls and RuO₄), all four methods put the way from the gaseous precursor to the film too far uphill, by a mean 1.6 to 1.9 eV a molecule (47% to 57% of the mean size). Their spread doesn't show this error, and how it's shared among the steps is unknown.", "A random 162 steps were searched again on PET-MAD alone, about three times as hard and from another seed. In rev-vdW-DF2 its top was over 0.1 eV lower (about 14% of a typical barrier) in 24, and that much higher in 11. Only 10 of the lower ones were converged saddles that lead to the products, and those were at most 0.5 eV lower.", "As a test of the program alone, VASP made r²SCAN+rVV10 single points on the same structures for 1099 steps of smaller fragments without spin. Its barriers differed from our DFT code's by a mean 0.004 eV (0.6% of their mean size), and by at most 0.03."], "outcome": "The top is a saddle that was converged on DFT's forces, with a negative curvature along its mode. DFT relaxations from its two sides gave the structures before and after it. Those could stop at 0.05 eV/Å, so either may be a shelf and no true minimum.", "top_above_the_reactants_eV": {"rev-vdW-DF2": 0.31, "r²SCAN+rVV10": 0.3, "optB88-vdW": 0.36, "RPBE": 0.36, "range": "0.06 eV, 18% of their mean size (0.06 eV without RPBE)"}, "top_above_the_free_molecule_eV": {"rev-vdW-DF2": -1.82, "r²SCAN+rVV10": -2.12, "optB88-vdW": -1.75, "RPBE": -0.71, "range": "1.41 eV, 88% of their mean size (0.37 eV without RPBE)", "signs": "agree"}, "reaction_energy_eV": {"rev-vdW-DF2": 0.05, "r²SCAN+rVV10": 0.01, "optB88-vdW": 0.17, "RPBE": 0.12, "range": "0.16 eV, of values near zero (0.16 eV without RPBE)", "signs": "too near zero to tell"}, "rates": {"about": "By transition-state theory, at kT/h over the highest in free energy of the top and the two sides, with no tunnelling, diffusion or count of equivalent paths. Where two fragments meet, a constant is per site, and is to be multiplied by both coverages. The adsorbate's atoms vibrate harmonically on a rigid slab, with imaginary modes and those under 50 cm⁻¹ raised to that, which understates the entropy of what is loosely bound.", "°C": [200, 300, 400], "forward": {"rev-vdW-DF2_zero_point_change_to_the_top_eV": -0.03, "rev-vdW-DF2_prefactor_over_the_top_at_300_°C_per_s": "1.8e+12", "log10_rate_constant_per_s": {"rev-vdW-DF2": [9.3, 9.8, 10.2], "r²SCAN+rVV10": [9.4, 9.9, 10.2], "optB88-vdW": [8.7, 9.4, 9.8], "RPBE": [8.8, 9.4, 9.8], "range": [0.7, 0.5, 0.4], "range_without_RPBE": [0.7, 0.5, 0.4]}}, "backward": {"rev-vdW-DF2_zero_point_change_to_the_top_eV": 0.02, "rev-vdW-DF2_prefactor_over_the_top_at_300_°C_per_s": "4.4e+12", "log10_rate_constant_per_s": {"rev-vdW-DF2": [9.6, 10.2, 10.5], "r²SCAN+rVV10": [9.2, 9.9, 10.3], "optB88-vdW": [10.3, 10.7, 11.0], "RPBE": [9.9, 10.4, 10.7], "range": [1.1, 0.8, 0.7], "range_without_RPBE": [1.1, 0.8, 0.7]}}, "from_the_gas": {"about": "Of an ideal gas that is trapped at every collision, and then either leaves or takes this step, on 15 sites a nm².", "collisions_per_site_and_s_at_10_Pa": [7600.0, 6900.0, 6400.0], "log10_chance_per_collision": {"rev-vdW-DF2": [0.0, 0.0, 0.0], "r²SCAN+rVV10": [0.0, 0.0, 0.0], "optB88-vdW": [0.0, 0.0, 0.0], "RPBE": [0.0, 0.0, -0.2], "range": [0.0, 0.0, 0.2], "range_without_RPBE": [0.0, 0.0, 0.0]}}}, "in_rev-vdW-DF2": {"apart": {"Al(CH3)Cl2*": "Al to 1 Al and 2 Ru; Cl to 1 Ru (×2)", "AlCl2*": "Al to 2 Al and 2 Ru; Cl to 1 Ru", "CH3*": "C to 1 Al and 2 Ru"}, "along_the_path": {"before": {"eV_against_the_top_on_the_structures_mesh": -0.2, "parting_Al1–C2_Å": 1.99, "bonded": "Al to 1 Al and 2 Ru; Cl to 1 Ru; Cl to 1 Al"}, "top": {"eV_against_the_top_on_the_structures_mesh": 0.0, "parting_Al1–C2_Å": 2.34, "bonded": "Al to 1 Al and 2 Ru; C to 1 Ru; Cl to 1 Ru"}, "after": {"eV_against_the_top_on_the_structures_mesh": -0.25, "parting_Al1–C2_Å": 2.97, "bonded": "Al to 1 Al and 2 Ru; C to 2 Ru; H to 1 Ru; Cl to 1 Ru"}}, "at_the_top": {"bonds_to_the_slab_Å": {"Al1–Ru(s)": [2.41, 2.7], "Al1–Al(s)": [2.71], "C2–Ru(s)": [2.28], "Cl6–Ru(s)": [2.65]}, "own_bonds_Å": {"Al1–C2": 2.34, "C2–H3": 1.13, "C2–H4": 1.11, "C2–H5": 1.1, "Al1–Cl6": 2.22, "Al1–Cl7": 2.15}, "bader_charge_e": 0.09, "bader_charges_e": {"Al1": 2.05, "C2": -0.46, "H3": -0.01, "H4": 0.03, "H5": 0.01, "Cl6": -0.73, "Cl7": -0.8}, "work_function_eV": {"clean": 4.91, "with_it": 5.14}, "d_band_centre_of_the_bonded_atoms_when_clean_eV": -0.83, "largest_move_of_a_slab_atom_Å": 0.2, "wavenumbers_cm-1": "145i 40 55 72 101 142 152 169 203 247 367 412 483 621 715 1224 1351 1398 2603 2889 2979", "structure_Å": "Al1 0.00 0.00 2.08; C2 1.90 1.37 2.24; H3 2.49 2.31 2.06; H4 1.20 1.72 3.03; H5 2.62 0.68 2.71; Cl6 -0.02 -2.14 2.67; Cl7 -1.34 0.99 3.43; Al(s) -1.44 0.72 -0.10; Ru(s) 1.20 0.79 0.15; Ru(s) -0.63 -1.75 0.12"}}, "notes": ["No barrier was sought between the gas and its adsorbed state."], "run_times": ["a search for a fragment's poses with the learned potential PET-MAD (71 atoms): 451 s on 16 vCPUs (Intel Xeon).", "a search for a step's saddles with the learned potential PET-MAD (71 atoms): 718 s on 16 vCPUs (Intel Xeon).", "rev-vdW-DF2 search for a saddle and its ends in our DFT code, with the learned potential PET-MAD choosing the steps (71 atoms): 813 s on 16 vCPUs (Intel Xeon).", "rev-vdW-DF2 relaxation of a slab in our DFT code (64 atoms): 22 s on 16 vCPUs (AMD EPYC).", "rev-vdW-DF2 single point on a slab in our DFT code, with a search for lower electronic states, 3 runs (64 to 71 atoms): 15 to 615 s each on 16 vCPUs (AMD EPYC, Intel Xeon).", "r²SCAN+rVV10 single point on a slab in our DFT code, with a search for lower electronic states, 2 runs (64 to 71 atoms): 160 to 202 s each on 16 vCPUs (AMD EPYC, Intel Xeon).", "optB88-vdW single point on a slab in our DFT code, with a search for lower electronic states, 2 runs (64 to 71 atoms): 29 to 65 s each on 16 vCPUs (AMD EPYC).", "RPBE single point on a slab in our DFT code, with a search for lower electronic states, 2 runs (64 to 71 atoms): 24 to 25 s each on 16 vCPUs (AMD EPYC).", "searches for saddles and their ends with a learned potential, and not DFT (71 atoms): 12 s on one shared H100.", "rev-vdW-DF2 force constants of an adsorbate by finite differences in our DFT code, 2 runs (71 atoms): 734 to 809 s each on 16 vCPUs (Intel Xeon)."]}